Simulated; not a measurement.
{"formula": "MgZr2Ru5Si2", "space_group": "P4/mbm", "property": "optical response and colour of a metal", "method": {"name": "r²SCAN", "program": "dft", "known_error": "In our tests on 21 metals, its reflectance near 633 nm missed the measured one by 4 percentage points in the median, but by 19 to 28 in copper, TiN and AuAl₂, and in an earlier test by 38 in VN."}, "notes": ["The spectrum is that of independent particles, without local fields or spin–orbit coupling. The free electrons' damping isn't calculated, but taken as 0.1 eV. The transitions between bands are smeared by 0.1 eV, and their lifetimes, which would smooth peaks and dips, are left out.", "A reflectance is a flat surface's at normal incidence, and the colour is that of its mirror reflection in daylight. They and ε are means over polarisations. The film is free-standing and has that mean ε, and the sunlight is AM1.5G. The sphere is far smaller than the wavelength, and a value for a range is a mean over photon energy.", "The lowest plasmon is taken as the first energy at which ε₁ rises through zero with an ε₂ under 2, or under 5 if that zero is sharp. The strongest peak of energy loss can lie far higher. Over 8 eV ε₁ often grazes zero, so the plasmon can be many eV wide, and another zero could have counted. Its energy hasn't been tested against measurement."], "structure": {"cell": {"a": 9.721, "c": 3.239}, "sites": [["Mg", "2a", 0, 0, 0], ["Zr", "4g", 0.1733, 0.6733, 0], ["Ru", "2c", 0, 0.5, 0.5], ["Ru", "8j", 0.0681, 0.2112, 0.5], ["Si", "4g", 0.372, 0.872, 0]], "relaxed_in": "r²SCAN", "starting_structure": "a calculated one from the Alexandria database"}, "values": {"unscreened_plasma_energy_of_free_electrons_eV": 2.85, "least_unscreened_plasma_energy_over_polarisations_eV": 2.15, "polarisation_of_plasmon_and_onset": "along c", "lowest_plasmon_eV": 20.6, "interband_onset_eV": null, "reflectance_percent": {"450 nm": 51, "550 nm": 52, "633 nm": 51, "650 nm": 51}, "permittivity_at_633_nm": {"ε1": 9.5, "ε2": 22}, "interband_ε2": {"0.5 eV": 62, "0.75 eV": 24, "1 eV": 19, "1.25 eV": 16, "1.5 eV": 22, "2 eV": 22, "3 eV": 19, "5 eV": 10}, "colour_CIELAB": {"L*": 77, "a*": -1, "b*": 1, "C*": 1}, "sunlight_absorbed_by_an_opaque_piece_percent": 48, "daylight_through_a_10_nm_film_percent": 19, "width_of_hyperbolic_range_eV": 0.0, "absorption_of_a_small_sphere_in_water_um2_per_um3": {"400 to 700 nm": 11, "700 to 1350 nm": 4.5}, "mean_interband_ε2_from_800_to_2500_nm": 24}, "ground_state": {"method": "r²SCAN", "program": "dft", "energy_above_hull_meV_per_atom": 34, "magnetic_order": "none"}, "notes_on_the_results": {"notes": ["The free electrons' plasma energy is 2.85 eV (2.2 across c and 3.9 along c). The plasmon is given for light polarised along c, where the crystal conducts best. That polarisation's ε₁ first rises through zero at 0.90 eV, but with an ε₂ of 18 that is too damped to count as a plasmon. The lowest zero that is sharp, or has little loss, is the plasmon at 20.60 eV.", "Up to 8 eV, the mean ε₂ of the transitions between bands has a local peak of 24 at 1.7 eV. For light polarised along c, the ε₂ of the transitions between bands is already over 1 at 0.3 eV, the lowest energy that is looked at, so no onset is given. A clear window, in which it stays under 1 just above the plasmon, is looked for only where the plasmon lies under 5 eV.", "The absorption of a small sphere of it in water has no strong, clear peak between 0.5 and 5 eV, but rises to 50 μm² per μm³ by 5 eV. The sphere's plasmon needs ε₁ near −3.5 and a small ε₂.", "From 6.98 eV to 8 eV, the highest that is looked at, ε₁ is negative for one polarisation and positive for another, and that is the widest of several such stretches. But to count as hyperbolic it has to be larger in size than ε₂ in both, and no such range is 0.05 eV wide. Within that stretch it comes nearest at 7.64 eV, where ε is 0.33 + 5.5i across c and −1.7 + 5.0i along c."]}, "run_times": {"this_property": ["r²SCAN single point with independent-particle optics (20 atoms, 224 k-points, 112-point k-mesh for the optics, 287 bands, k·p interpolation between the k-points): 5.7 min on 4 vCPUs (Intel Xeon)."]}}